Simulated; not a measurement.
{"formula": "K3NdSm2S6", "space_group": "C2/m", "property": "refractive index and optical absorption", "method": {"name": "r²SCAN+rVV10 by independent particles, moved to HSE06's gap, without excitons, local fields, phonons or spin–orbit coupling", "program": "our DFT code", "known_error": "We have no test with 4f electrons held in the core, and in our tests on 54 other crystals with direct gaps over 1.2 eV, it missed the refractive index measured below the gap by 3% on average."}, "notes": ["The 4f electrons of Nd and Sm are held in the core, so every transition from or to them is missing, and the real crystal can absorb light below these onsets.", "The onsets share the error of HSE06's gap. In our tests on six semiconductors with 4f electrons in the core, HSE06's gap was narrower than the measured one, mostly an edge of absorption, by 0.35 eV on average and by up to 0.6.", "Coordinates of k are in the reciprocal axes of the conventional cell.", "The remaining notes are on the crystal's structure and ground state.", "Nd and Sm are calculated as trivalent, with their 4f electrons held in the core, so those moments and levels are left out. Their PAW files are pslibrary's, regenerated with an added f projector that was set by agreement with VASP.", "Sm's empty 4f level may really lie below the conduction band, and narrow the gap.", "The gap in r²SCAN+rVV10 is usually too narrow, unless a real 4f level lies inside it."], "structure": {"cell": {"a": 7.154, "b": 12.39, "c": 7.662, "beta": 108.14}, "sites": [["K", "2a", 0, 0, 0], ["K", "4g", 0, 0.3338, 0], ["Nd", "2d", 0, 0.5, 0.5], ["Sm", "4h", 0, 0.1667, 0.5], ["S", "4i", 0.233, 0, 0.7092], ["S", "8j", 0.2382, 0.3316, 0.7093]], "relaxed_in": "r²SCAN+rVV10", "starting_structure": "a calculated one from the Alexandria database"}, "values": {"refractive_index_at_long_wavelengths": 2.17, "electronic_permittivity": 4.71, "refractive_index_at_589_nm": 2.28, "refractive_index_at_589_nm_by_polarisation": {"perpendicular to the ab plane": 2.18, "along a": 2.33, "along b": 2.33}, "birefringence_at_long_wavelengths": 0.116, "birefringence_at_589_nm": 0.147, "abbe_number": 14, "onset_of_direct_absorption_at_1_per_μm_eV": 3.66, "onset_above_band_gap_eV": 0.53, "onset_of_direct_absorption_at_10_per_μm_eV": 3.77, "direct_absorption_at_589_nm_per_μm": 0, "efficiency_of_an_ideal_solar_cell_0.5_μm_thick_by_direct_absorption_percent": 0.6}, "ground_state": {"method": "r²SCAN+rVV10", "program": "our DFT code", "energy_above_hull_meV_per_atom": 1, "magnetic_order_without_4f_moments": "none"}, "notes_on_the_results": {"notes": ["Every transition is moved up by 0.62 eV, which makes the least direct gap 3.48 eV, as in HSE06. The band gap in HSE06 is 3.14 eV, and without phonons nothing is absorbed between the two.", "The transition across r²SCAN+rVV10's least direct gap, at a point near k = (0, 0.89, 0), is forbidden or nearly so: its Kane energy 2|p|²/m is under 0.01 eV. The first transition at that point whose mean Kane energy is 1 eV or more lies 0.28 eV higher.", "The polarisations' onsets lie close together: their spread, from where one reaches 1 per μm to where all do, is 0.05 eV.", "Up to 10 eV, the mean ε₂, smoothed by 0.1 eV, has peaks of 6.9 at 4.5 eV, 8.4 at 7.3 eV and 7.2 at 8.1 eV.", "Sunlight (AM1.5G) offers 1.2 mA/cm² above the band gap of 3.14 eV, of which a film 500 nm thick on a mirror, with no reflection at its front, absorbs 0.2 by direct transitions. With only the radiative loss of a perfect absorber with that gap, a film's efficiency would be 0.6%. With so indirect a gap a real film also absorbs with a phonon's help, as silicon does, and could be far more efficient."]}, "run_times": {"this_property": ["Our DFT code, HSE06 single point with band energies (12 atoms, 30 k-points, bands at 5 k-points): 3.1 min on 16 vCPUs (Intel Xeon).", "Our DFT code, r²SCAN+rVV10 single point with independent-particle optics (12 atoms, 60 k-points, 30-point k-mesh for the optics, 122 bands, k·p interpolation between the k-points): 3.0 min on 4 vCPUs (Intel Xeon).", "Our DFT code, r²SCAN+rVV10 single point with independent-particle optics (12 atoms, 60 k-points, 1 k-point for the optics, 41 empty bands): 62 s on 4 vCPUs (Intel Xeon).", "Together these used 66 vCPU-minutes."]}}